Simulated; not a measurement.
{"formula": "Ba4Se3", "space_group": "R-3m", "property": "plasma frequency and Fermi velocity", "method": {"name": "r²SCAN+rVV10", "program": "The DFT code and BoltzTraP2 26.3.1", "known_error": "In our tests on 28 metals, its plasma frequencies missed the measured ones by 13% in the median and were mostly too high, most of all in the magnets Fe and FeSn, at 1.7 and 2.6 times the measured."}, "notes": ["BoltzTraP2 interpolated the bands from 305 irreducible k-points. The sums over the Fermi surface are at 300 K, without spin–orbit coupling. The plasma frequency is Drude's, unscreened. All electrons are taken to have one mean free path λ, which isn't calculated. Correlations that make electrons heavier are left out.", "These are the figures of the magnetic order that is given, and can change much with that order."], "caution": "Some of these results are doubtful; see the notes after them.", "structure": {"cell": {"a": 4.649, "c": 46.265}, "sites": [["Ba", "6c", 0, 0, 0.1231], ["Ba", "6c", 0, 0, 0.3742], ["Se", "3a", 0, 0, 0], ["Se", "6c", 0, 0, 0.2501]], "relaxed_in": "r²SCAN+rVV10", "starting_structure": "a calculated one from the Alexandria database"}, "values": {"plasma_frequency_eV": 1.22, "rms_fermi_velocity_1e5_m_per_s": 3.08, "resistivity_times_mean_free_path_1e-16_ohm_m2": 104, "lowest_plasma_frequency_eV": 0.29, "highest_plasma_frequency_eV": 1.48, "resistivity_times_mean_free_path_along_best_axis_1e-16_ohm_m2": 71.0, "resistivity_times_mean_free_path_along_worst_axis_1e-16_ohm_m2": null}, "ground_state": {"method": "r²SCAN+rVV10", "program": "dft", "energy_above_hull_meV_per_atom": null, "magnetic_order": "antiferromagnetic", "kind_of_order_is_decided_in_this_method": false}, "notes_on_the_results": {"notes": ["The plasma frequency is 1.48 eV in the ab plane and 0.29 along c, with a root mean square of 1.22. On their own k-mesh, these sums have 0.25 states per eV and atom at the Fermi level.", "The resistivity times λ is 71.0 × 10⁻¹⁶ Ω m² in the ab plane and 1300 along c, with a harmonic mean of 104. A product of over 999 isn't given as a value, since it is only rough, and the k-mesh's noise can make it far too low.", "In this method it has few carriers, whose number rests on a slight overlap of the bands, so these figures are only rough.", "The remaining notes are on the crystal's structure and ground state.", "The magnetic order is undecided, since the lowest states are too close to rank with confidence. The spin density's absolute value adds up to 0.67 μB per formula unit, and the moments within atomic spheres, without their signs, to 0.03. Before it's relaxed, this state lies 6.8 meV per atom below the one without spin. Another pattern of the spins is too close in energy to rank, so the pattern is in doubt, and with it the bands near the Fermi level. DFT often gives a metal weak moments that the real one lacks, so this one's may not be real.", "The lowest ferrimagnetic state lies 0.3 meV per atom above this one, with the full k-points and before either is relaxed.", "The energy above the hull has no value, since the competing phases weren't searched for spins that no one atom holds, which could lower them too. The crystal's state without spin lies at least 45 meV per atom above the hull, by our list of measured and predicted phases in the same method, and perhaps much more."]}, "run_times": {"this_property": ["r²SCAN+rVV10 single point with band energies, 2 runs (14 atoms, 196 k-points, spin-polarised): 77 s (bands at 21 k-points) and 97 s (bands at 48 k-points) on 4 vCPUs (Intel Xeon).", "r²SCAN+rVV10 single point with band energies, 5 runs (14 atoms, 196 k-points, spin-polarised): from 46 s (bands at 102 k-points) to 9.4 min (bands at 320 k-points) on 16 vCPUs (Intel Xeon), summing to 20 min.", "BoltzTraP2, band interpolation and Boltzmann transport, 4 runs (14 atoms, 10 bands): from 2 s (48 irreducible k-points) to 5 s (305 irreducible k-points) on 4 vCPUs (Intel Xeon), summing to 14 s.", "Together these used 5.5 vCPU-hours."]}}